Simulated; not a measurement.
{"formula": "BaLaGaO4", "space_group": "P2_1/m", "property": "orbital make-up of the electronic states", "method": {"name": "r²SCAN, with Löwdin's projections of the states", "program": "our DFT code", "known_error": "In our tests on 61 crystals, our DFT code and VASP agreed within 0.05 eV on a centre and 1 point on a share nine times in ten, but another choice of orbitals often changes a share by 10 to 60% of itself, and typically moves a centre by 0.1 eV, or by 0.3 for an early metal's d and 0.7 for a metal's p."}, "notes": ["Our DFT code projects the states on free atoms' orbitals, made orthogonal by Löwdin's method, and our own script averages over energy, so counts and shares are approximate.", "A shell's centre is the mean energy of the middle 80% of its filled states, over all its element's atoms, and its marks are the means around their 10% and 90% points. Its count includes its share of the bonds, so a formally empty shell has one too.", "What a shell has below the lowest energy that is counted, as in the 2s bands of N, O and F, is left out, so its count can be short.", "Energies are from the valence-band top, and states are counted down to −12 eV, or −17 for Ba 5p and Ga 4s. A shell may have gaps between its marks, so its centre is a mean and needn't be a level. Weight in a distant band can pull a mark far out, and the centre too.", "The shares of the highest filled and the lowest empty state are means over any states that are degenerate with them. Those within 0.3 eV can differ, since a flatter band nearby can outweigh that state.", "The rest of the states lies in shells that aren't named, such as most elements' outer s, or in no orbital, as between the atoms. At the lowest empty state it is so large that the named shells are a poor description. Most metals' empty p shells aren't projected on, so their neighbours' counts and shares take in part of that weight.", "The empty d shell of Ba is projected on for the shares, and not for the counts.", "The d shells of Ba and La are wide enough to take in part of the neighbours' states, so their weight in the filled states can be too high.", "The f shell of La is empty in the free atom, so its count is mixed in from other states, and its weight in the filled states depends much on the projection.", "r²SCAN puts the empty f levels of La too low, so their share of the lowest empty states can be too high.", "These states are calculated without spin–orbit coupling, which would split Ba 5p.", "The remaining notes are on the crystal's structure and ground state.", "The gap in r²SCAN is typically 20 to 30% too narrow, by our tests."], "values": {"filled_shells": {"Ba 5p": {"electrons_per_atom": 5.9, "centre_eV": -10.77, "lower_mark_eV": -11.0, "upper_mark_eV": -10.2}, "La 5d": {"electrons_per_atom": 1.2, "centre_eV": -2.02, "lower_mark_eV": -3.8, "upper_mark_eV": -0.9}, "La 4f": {"electrons_per_atom": 0.2, "centre_eV": -1.22, "lower_mark_eV": -3.2, "upper_mark_eV": -0.4}, "Ga 4s": {"electrons_per_atom": 0.5, "centre_eV": -4.71, "lower_mark_eV": -5.7, "upper_mark_eV": -4.5}, "Ga 4p": {"electrons_per_atom": 0.8, "centre_eV": -2.59, "lower_mark_eV": -3.7, "upper_mark_eV": -1.9}, "O 2p": {"electrons_per_atom": 5.0, "centre_eV": -1.44, "lower_mark_eV": -3.4, "upper_mark_eV": -0.4}}, "shares_within_0.3_eV_of_the_valence_band_top_percent": {"O 2p": 95, "La 4f": 1, "Ba 5d": 1, "La 5d": 1, "the rest": 3}, "shares_within_0.3_eV_of_the_conduction_band_bottom_percent": {"La 5d": 32, "Ba 5d": 22, "O 2p": 7, "La 4f": 6, "Ga 4s": 3, "Ga 4p": 1, "the rest": 29}, "shares_of_the_highest_filled_state_percent": {"O 2p": 97, "La 5d": 1, "the rest": 2}, "shares_of_the_lowest_empty_state_percent": {"La 5d": 13, "O 2p": 9, "Ba 5d": 8, "La 4f": 5, "Ga 4s": 4, "the rest": 61}}, "structure": {"cell": {"a": 5.876, "b": 5.872, "c": 7.283, "beta": 108.27}, "sites": [["Ba", "2e", 0.2078, 0.25, 0.4284], ["La", "2e", 0.2924, 0.25, 0.957], ["Ga", "2e", 0.7472, 0.25, 0.8164], ["O", "2e", 0.9427, 0.25, 0.6624], ["O", "2e", 0.9457, 0.25, 0.0698], ["O", "4f", 0.4682, 0.5115, 0.2178]], "relaxed_in": "r²SCAN", "starting_structure": "a calculated one from the Alexandria database"}, "ground_state": {"method": "r²SCAN", "program": "our DFT code", "energy_above_hull_meV_per_atom": 96, "magnetic_order": "none"}, "notes_on_the_results": {"notes": ["The highest energy at which Ba 5p holds most of the states is −10.50 eV, and the next band begins 5.55 eV above that.", "The remaining notes are on the crystal's structure and ground state.", "The crystal lies 96 meV per atom above another structure of this formula, a measured one (COD 2002565) in space group P2_12_12_1."]}, "run_times": {"this_property": ["Our DFT code, r²SCAN single point with density of states, 2 runs (14 atoms, 100 k-points, 800-point k-mesh for the density of states): 33 to 44 s each on 16 vCPUs.", "Of these, the runs added for the analysis of the shells (methods run: r²SCAN) used 8.8 vCPU-minutes.", "Of these, the runs added for the analysis of the band edges (methods run: r²SCAN) used 12 vCPU-minutes.", "A calculation may also rest on runs that weren't added for it."]}}